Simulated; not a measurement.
{"material": "amorphous Hf₆₇Al₂₃La₅Si₅ oxide", "family": "amorphous high-κ oxides", "design": {"base": "Hf", "second": "Al", "second_percent": 23, "third": "Si", "third_percent": 5, "fourth": "La", "fourth_percent": 5, "nitrogen": 0}, "nominal_atomic_percent": {"Al": 8.04, "Hf": 23.43, "La": 1.75, "O": 65.03, "Si": 1.75}, "method": "One cell of this glass, which learned potentials quenched from the melt and DFT then relaxed. One cell's values scatter about the glass's. Springs kept the hot anions from pairing. So fast a quench leaves more disorder than a real glass has, and the composition may really crystallise or unmix. VASP then calculated the cells in r²SCAN+rVV10 at one k-point, without spin. A cell counts as relaxed if no force is over 0.15 eV/Å. A learned potential proposes how the ions follow a strain or a field, and directions in which it slides are pinned. That can leave one cell's modulus a fifth too high. The moduli are Voigt's averages, an upper bound. Neighbours are counted within 1.32 times the cation's usual distance to its three nearest anions, and their means are over the cations. The mean bond length averages each kind of bond's median. The formation energy is from the elements' crystals and molecules, whose runs had their own cutoff and k-meshes, with no correction. The electrons' responses are plain r²SCAN's. The spectrum is of independent electrons on a finer mesh, with the empty bands raised by HSE06's shift. Tauc's line is fitted where α is 30,000 to 200,000 per cm, and no gap is given where it ends well below the cells' lowest transitions. The index is at 633 nm, from ε∞ in a finite field, with that spectrum's dispersion.", "check_against_measurements": {"summary": "Against measurements on dense films and bulk glasses of oxides and oxynitrides, this method's mean error, and its root-mean-square error in a change, were: density 1% low and 5% (45 cases); Young's modulus 18% low and 21% (29 cases); index 1% high and 3% (34 cases); dielectric constant κ 3% low and 37% (76 cases); Tauc gap 13% low and 23% (31 cases, and 1 with no value). Over amorphous materials of all sorts, they were 1% high and 2% for 50 bond lengths, and 1% high and 13% for 53 coordination numbers. No formation energy or thermal conductivity was compared.", "properties": {"density": {"bar": "met", "least_change_taken_as_resolved": "12%"}, "Young's modulus": {"bar": "missed, with an error in a change of 21% (23% among films), against a bar of 11% and 64% for predicting no change", "least_change_taken_as_resolved": "26%"}, "refractive index": {"bar": "missed, with an error in a change of 4.1% among films, against a bar of 3.5% and 19% for predicting no change", "least_change_taken_as_resolved": "7%"}, "dielectric constant κ": {"bar": "missed, with an error in a change of 37% (45% among films), against a bar of 15% and 90% for predicting no change", "least_change_taken_as_resolved": "57%"}, "Tauc gap": {"bar": "missed, with an error in a change of 23%, against a bar of 9% and 39% for predicting no change", "least_change_taken_as_resolved": "26%"}, "mean bond length": {"bar": "missed, with an error in a change of 2.7% among films, against a bar of 2% and 22% for predicting no change", "least_change_taken_as_resolved": "4%"}, "mean coordination number": {"bar": "missed, with an error in a change of 13% (15% among films), against a bar of 10% and 69% for predicting no change", "least_change_taken_as_resolved": "17%"}}}, "atoms_in_the_cell": {"Al": 8, "Hf": 24, "La": 2, "O": 67, "Si": 2}, "density_g_per_cm3": 7.429, "youngs_modulus_gpa": 135.678, "mean_coordination": 5.667, "mean_bond_length_angstrom": 2.047, "formation_energy_ev_per_atom": -3.567, "bulk_modulus_gpa": 116.86, "shear_modulus_gpa": 51.924, "failures": [], "structure_from_the_learned_potential": {"cubic_cell_side_angstrom": 10.988, "positions_angstrom": {"Al": [[2.26, 8.71, 0.524], [0.07, 2.652, 7.304], [4.304, 6.271, 7.574], [8.15, 2.162, 7.554], [1.733, 4.848, 4.383], [7.585, 9.152, 10.513], [7.302, 1.227, 10.114], [4.931, 7.865, 10.476]], "Hf": [[4.659, 1.988, 1.584], [8.026, 9.412, 4.851], [4.0, 3.182, 6.702], [0.09, 5.702, 10.973], [1.275, 5.53, 7.417], [7.474, 7.676, 2.222], [9.563, 2.092, 1.331], [2.83, 3.516, 9.777], [2.685, 9.103, 4.074], [3.561, 6.699, 2.309], [1.572, 0.625, 1.447], [9.54, 7.243, 8.504], [10.634, 8.369, 1.78], [6.133, 8.685, 7.895], [9.466, 4.935, 2.899], [5.846, 4.989, 1.076], [1.505, 3.589, 1.81], [5.611, 6.369, 4.84], [1.87, 1.593, 4.634], [6.955, 2.788, 4.241], [5.029, 0.115, 5.99], [10.414, 0.05, 9.404], [8.677, 4.851, 6.191], [10.838, 7.713, 5.045]], "La": [[4.116, 0.168, 9.668], [1.685, 8.953, 7.923]], "O": [[5.91, 1.155, 3.025], [4.362, 10.065, 4.56], [10.454, 9.058, 9.002], [5.795, 3.567, 2.536], [1.45, 9.029, 5.622], [1.278, 6.104, 5.405], [8.34, 10.772, 10.116], [7.778, 5.652, 1.902], [7.917, 0.438, 4.265], [5.171, 7.104, 8.904], [10.689, 0.882, 0.204], [5.85, 9.526, 9.791], [6.934, 9.624, 2.771], [10.458, 3.962, 1.052], [8.398, 2.739, 10.553], [1.96, 2.262, 0.207], [7.868, 8.301, 8.963], [1.832, 4.791, 0.157], [2.639, 5.028, 2.857], [10.25, 6.396, 1.735], [2.709, 7.006, 7.438], [9.233, 5.472, 9.911], [0.45, 1.719, 5.888], [0.925, 9.785, 0.941], [6.764, 9.933, 6.348], [0.307, 1.879, 2.469], [10.536, 4.299, 6.786], [1.38, 0.02, 9.034], [0.478, 6.32, 9.126], [0.975, 7.995, 3.317], [1.232, 3.434, 8.42], [5.833, 1.286, 0.074], [3.762, 7.245, 4.26], [8.246, 2.755, 5.895], [3.204, 8.627, 2.007], [3.347, 8.788, 10.195], [2.841, 2.302, 2.759], [4.443, 10.025, 7.565], [1.82, 10.889, 3.452], [8.839, 8.547, 0.769], [9.8, 1.585, 8.092], [8.254, 6.441, 7.203], [3.915, 2.293, 8.542], [9.352, 8.469, 3.366], [4.329, 3.622, 0.372], [8.154, 0.718, 1.614], [6.427, 7.969, 0.532], [1.145, 7.368, 0.546], [5.524, 6.383, 2.691], [8.614, 3.08, 2.965], [6.743, 4.746, 10.332], [5.562, 2.209, 5.716], [4.353, 6.391, 0.469], [2.46, 3.609, 5.412], [5.36, 7.441, 6.502], [7.056, 4.761, 4.774], [3.251, 1.213, 6.002], [0.376, 4.212, 3.482], [6.892, 1.354, 8.405], [10.908, 7.172, 7.028], [9.576, 9.059, 5.907], [4.808, 5.016, 6.249], [8.114, 3.852, 8.179], [3.521, 0.328, 1.015], [7.112, 7.629, 4.365], [9.564, 5.932, 4.639], [3.338, 4.789, 8.218]], "Si": [[7.215, 0.207, 2.798], [8.137, 4.236, 9.763]]}}, "structure_relaxed_by_dft": {"cubic_cell_side_angstrom": 10.97, "positions_angstrom": {"Al": [[2.255, 8.699, 0.514], [0.063, 2.656, 7.302], [4.316, 6.252, 7.54], [8.132, 2.149, 7.548], [1.738, 4.851, 4.374], [7.583, 9.129, 10.493], [7.294, 1.226, 10.12], [4.925, 7.839, 10.448]], "Hf": [[4.644, 1.983, 1.592], [8.023, 9.398, 4.835], [3.983, 3.167, 6.691], [0.085, 5.694, 10.957], [1.281, 5.52, 7.407], [7.468, 7.655, 2.212], [9.544, 2.101, 1.343], [2.834, 3.523, 9.768], [2.679, 9.093, 4.059], [3.541, 6.703, 2.298], [1.559, 0.624, 1.44], [9.53, 7.243, 8.48], [10.626, 8.357, 1.784], [6.117, 8.679, 7.875], [9.456, 4.929, 2.901], [5.831, 4.985, 1.079], [1.515, 3.588, 1.803], [5.606, 6.36, 4.816], [1.833, 1.603, 4.616], [6.953, 2.767, 4.236], [5.02, 0.118, 5.97], [10.4, 0.05, 9.405], [8.654, 4.834, 6.178], [10.828, 7.698, 5.046]], "La": [[4.102, 0.172, 9.659], [1.695, 8.935, 7.916]], "O": [[5.881, 1.145, 3.036], [4.361, 10.039, 4.543], [10.45, 9.045, 9.014], [5.797, 3.551, 2.529], [1.441, 9.028, 5.607], [1.27, 6.1, 5.396], [8.337, 10.754, 10.107], [7.764, 5.627, 1.899], [7.912, 0.447, 4.238], [5.171, 7.083, 8.877], [10.674, 0.886, 0.223], [5.844, 9.499, 9.791], [6.914, 9.6, 2.747], [10.447, 3.961, 1.053], [8.385, 2.749, 10.544], [1.968, 2.262, 0.201], [7.863, 8.313, 8.925], [1.831, 4.789, 0.151], [2.648, 5.012, 2.853], [10.216, 6.394, 1.735], [2.72, 6.99, 7.409], [9.209, 5.463, 9.9], [0.428, 1.712, 5.891], [0.916, 9.763, 0.926], [6.742, 9.917, 6.321], [0.309, 1.885, 2.478], [10.521, 4.299, 6.772], [1.392, 0.037, 9.051], [0.478, 6.3, 9.111], [0.987, 7.956, 3.307], [1.234, 3.436, 8.404], [5.817, 1.288, 0.087], [3.75, 7.233, 4.246], [8.237, 2.738, 5.889], [3.197, 8.632, 1.999], [3.339, 8.763, 10.162], [2.836, 2.291, 2.755], [4.428, 10.011, 7.552], [1.807, 10.873, 3.443], [8.83, 8.539, 0.769], [9.785, 1.593, 8.102], [8.243, 6.421, 7.198], [3.9, 2.278, 8.532], [9.354, 8.477, 3.372], [4.311, 3.62, 0.388], [8.113, 0.734, 1.591], [6.432, 7.909, 0.514], [1.156, 7.346, 0.561], [5.511, 6.376, 2.68], [8.619, 3.071, 2.979], [6.709, 4.737, 10.306], [5.559, 2.199, 5.713], [4.33, 6.384, 0.459], [2.445, 3.605, 5.398], [5.37, 7.42, 6.482], [7.049, 4.748, 4.758], [3.24, 1.218, 5.968], [0.383, 4.208, 3.478], [6.878, 1.345, 8.409], [10.921, 7.18, 7.028], [9.53, 9.004, 5.942], [4.796, 4.995, 6.217], [8.093, 3.848, 8.158], [3.506, 0.32, 1.01], [7.105, 7.621, 4.345], [9.549, 5.929, 4.636], [3.343, 4.779, 8.198]], "Si": [[7.186, 0.202, 2.779], [8.111, 4.235, 9.742]]}}, "run_times": ["melt and quench on the learned potential PET-MAD-S 1.6 (with VASP's single points, to correct its pressure), 6 runs (100 to 103 atoms): 6,506 to 8,833 s each on 4 vCPUs (AMD EPYC).", "r²SCAN+rVV10 relaxation in VASP, 6 runs (100 to 103 atoms): 323 to 444 s each on 16 vCPUs (AMD EPYC, Intel Xeon).", "r²SCAN response to a field in VASP, 4 runs (100 to 103 atoms): 1,089 to 2,849 s each on 16 vCPUs (AMD EPYC, Intel Xeon).", "r²SCAN+rVV10 force constants in VASP, 4 runs (100 to 103 atoms): 599 to 910 s each on 16 vCPUs (AMD EPYC).", "r²SCAN+rVV10 elastic constants in VASP, 6 runs (100 to 103 atoms): 1,225 to 1,561 s each on 16 vCPUs (AMD EPYC, Intel Xeon).", "HSE06 levels in VASP, 4 runs (100 to 103 atoms): 173 to 785 s each on 16 vCPUs (AMD EPYC, Intel Xeon).", "r²SCAN optical spectrum in VASP, 4 runs (100 to 103 atoms): 504 to 1,201 s each on 16 vCPUs (AMD EPYC, Intel Xeon)."]}